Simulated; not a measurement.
{"formula": "Yb5Ni4Ge10", "space_group": "P4/mbm", "property": "orbital make-up of the electronic states", "method": {"name": "r²SCAN, with Löwdin's projections of the states", "program": "our DFT code", "known_error": "In our tests on 61 crystals, our DFT code and VASP agreed within 0.05 eV on a centre and 1 point on a share nine times in ten, but another choice of orbitals often changes a share by 10 to 60% of itself, and typically moves a centre by 0.1 eV, or by 0.3 for an early metal's d and 0.7 for a metal's p."}, "notes": ["Our DFT code projects the states on free atoms' orbitals, made orthogonal by Löwdin's method, and our own script averages over energy, so counts and shares are approximate.", "A shell's centre is the mean energy of the middle 80% of its filled states, over all its element's atoms, and its marks are the means around their 10% and 90% points. Its count includes its share of the bonds, so a formally empty shell has one too.", "Energies are from the Fermi level, and states are counted down to −12 eV, or −17 for Yb 5d, Ge 4s and Ge 4p. A shell may have gaps between its marks, so its centre is a mean and needn't be a level. Weight in a distant band can pull a mark far out, and the centre too.", "Densities of states are of both spins, and are converged to about 5%, except beside narrow peaks and in dips. Those at the Fermi level are averaged over about 0.1 eV, so beside a steep edge they take in its tail.", "The rest of the states lies in shells that aren't named, such as most elements' outer s, or in no orbital, as between the atoms. Most metals' empty p shells aren't projected on, so their neighbours' counts and shares take in part of that weight.", "The d shell of Yb is wide enough to take in part of the neighbours' states, so its weight in the filled states and at the Fermi level can be too high.", "These states are calculated without spin–orbit coupling, which would split Yb 4f.", "The remaining notes are on the crystal's structure and ground state.", "r²SCAN binds trivalent Yb too weakly, by about 0.6 eV for each Yb atom beyond its usual error, and divalent YbCl₂ by 0.4, in our tests against measurement. It also puts Yb's filled 4f levels too high, which narrows the gap of a compound of divalent Yb or closes it."], "caution": "The crystal's structure or ground state is in some doubt; see the notes after the results.", "structure": {"cell": {"a": 12.684, "c": 4.184}, "sites": [["Yb", "2a", 0, 0, 0], ["Yb", "4h", 0.1093, 0.6093, 0.5], ["Yb", "4h", 0.3212, 0.8212, 0.5], ["Ni", "8i", 0.0267, 0.2438, 0], ["Ge", "4g", 0.4311, 0.9311, 0], ["Ge", "8i", 0.1549, 0.7993, 0], ["Ge", "8j", 0.0004, 0.1648, 0.5]], "relaxed_in": "r²SCAN", "starting_structure": "a calculated one from the Materials Project"}, "values": {"filled_shells": {"Yb 5d": {"electrons_per_atom": 2.1, "centre_eV": -4.2, "lower_mark_eV": -10.0, "upper_mark_eV": -0.6}, "Yb 4f": {"electrons_per_atom": 13.7, "centre_eV": -0.34, "lower_mark_eV": -0.6, "upper_mark_eV": -0.2}, "Ni 3d": {"electrons_per_atom": 8.8, "centre_eV": -2.35, "lower_mark_eV": -3.6, "upper_mark_eV": -1.2}, "Ge 4s": {"electrons_per_atom": 1.3, "centre_eV": -8.68, "lower_mark_eV": -11.1, "upper_mark_eV": -3.9}, "Ge 4p": {"electrons_per_atom": 2.7, "centre_eV": -3.15, "lower_mark_eV": -7.0, "upper_mark_eV": -0.8}}, "states_at_the_fermi_level_per_eV_per_atom": 0.74, "mean_states_per_eV_per_atom_in_ranges_from_the_fermi_level": {"−1.5 to 0 eV": 2.91, "−0.3 to 0 eV": 5.08, "0 to 0.3 eV": 0.49, "0 to 1.5 eV": 0.36}, "shares_at_the_fermi_level_percent": {"Yb 4f": 50, "Ge 4p": 20, "Yb 5d": 13, "Ni 3d": 12, "Ge 4s": 3, "the rest": 2}, "states_at_the_fermi_level_per_eV_per_atom_of_its_element": {"Yb 5d": 0.36, "Yb 4f": 1.42, "Ni 3d": 0.41, "Ge 4s": 0.045, "Ge 4p": 0.28}}, "ground_state": {"method": "r²SCAN", "program": "our DFT code", "energy_above_hull_meV_per_atom": 23, "magnetic_order": "none"}, "notes_on_the_results": {"notes": ["Within 1.5 eV of the Fermi level the density of states, per eV and atom and averaged over about 0.1 eV, is highest (12.26) at −0.30 eV. It stays above half of that from −0.42 to −0.18 eV. Within 1.5 eV of the Fermi level it is lowest (0.21) at +1.05 eV.", "The remaining notes are on the crystal's structure and ground state.", "Spin–orbit coupling takes the ground state's density of states at the Fermi level from 0.74 to 1.66 per eV per atom. So large a change may come from a sharp peak, and is then unreliable."]}, "run_times": {"this_property": ["Our DFT code, r²SCAN single point with density of states (38 atoms, 81 k-points, 576-point k-mesh for the density of states): 8.9 min on 16 vCPUs (Intel Xeon)."]}}